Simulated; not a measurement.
{"formula": "Cs2RbTlF4", "space_group": "P2/m", "property": "orbital make-up of the electronic states", "method": {"name": "r²SCAN, with Löwdin's projections of the states", "program": "our DFT code", "known_error": "In our tests on 61 crystals, our DFT code and VASP agreed within 0.05 eV on a centre and 1 point on a share nine times in ten, but another choice of orbitals often changes a share by 10 to 60% of itself, and typically moves a centre by 0.1 eV, or by 0.3 for an early metal's d and 0.7 for a metal's p."}, "notes": ["Our DFT code projects the states on free atoms' orbitals, made orthogonal by Löwdin's method, and our own script averages over energy, so counts and shares are approximate.", "A shell's centre is the mean energy of the middle 80% of its filled states, over all its element's atoms, and its marks are the means around their 10% and 90% points. Its count includes its share of the bonds, so a formally empty shell has one too.", "What a shell has below the lowest energy that is counted, as in the 2s bands of N, O and F, is left out, so its count can be short.", "Energies are from the valence-band top, and states are counted down to −12 eV, or −17 for Cs 5p, Rb 4p and Tl 6s. A shell may have gaps between its marks, so its centre is a mean and needn't be a level. Weight in a distant band can pull a mark far out, and the centre too.", "The shares of the highest filled and the lowest empty state are means over any states that are degenerate with them. Those within 0.3 eV can differ, since a flatter band nearby can outweigh that state.", "The rest of the states lies in shells that aren't named, such as most elements' outer s, or in no orbital, as between the atoms. Most metals' empty p shells aren't projected on, so their neighbours' counts and shares take in part of that weight.", "The empty d shell of Cs isn't projected on, so the other atoms' shares take in part of that weight.", "These states are calculated without spin–orbit coupling, which would split Cs 5p, Rb 4p and Tl 6p.", "The remaining notes are on the crystal's structure and ground state.", "Without spin–orbit coupling, the gap in r²SCAN of a halide of Tl or Pb is typically about 10% too narrow.", "With spin–orbit coupling a gap in r²SCAN is usually too narrow, so it needn't be nearer the real one than the gap without."], "values": {"filled_shells": {"Cs 5p": {"electrons_per_atom": 5.9, "centre_eV": -6.45, "lower_mark_eV": -7.0, "upper_mark_eV": -5.6}, "Rb 4p": {"electrons_per_atom": 6.0, "centre_eV": -8.6, "lower_mark_eV": -8.7, "upper_mark_eV": -8.4}, "Tl 6s": {"electrons_per_atom": 1.8, "centre_eV": -2.57, "lower_mark_eV": -3.8, "upper_mark_eV": -0.1}, "Tl 6p": {"electrons_per_atom": 0.5, "centre_eV": -2.42, "lower_mark_eV": -6.7, "upper_mark_eV": -1.6}, "F 2p": {"electrons_per_atom": 5.8, "centre_eV": -1.65, "lower_mark_eV": -2.4, "upper_mark_eV": -1.1}}, "shares_within_0.3_eV_of_the_valence_band_top_percent": {"F 2p": 61, "Tl 6s": 35, "the rest": 3}, "shares_within_0.3_eV_of_the_conduction_band_bottom_percent": {"Tl 6p": 68, "F 2p": 5, "the rest": 27}, "shares_of_the_highest_filled_state_percent": {"F 2p": 60, "Tl 6s": 38, "the rest": 2}, "shares_of_the_lowest_empty_state_percent": {"Tl 6p": 64, "F 2p": 4, "the rest": 32}}, "structure": {"cell": {"a": 7.099, "b": 4.103, "c": 7.11, "beta": 109.38}, "sites": [["Cs", "1a", 0, 0, 0], ["Cs", "1e", 0.5, 0.5, 0], ["Rb", "1f", 0, 0.5, 0.5], ["Tl", "1g", 0.5, 0, 0.5], ["F", "2m", 0.245, 0, 0.7313], ["F", "2n", 0.2562, 0.5, 0.268]], "relaxed_in": "r²SCAN", "starting_structure": "a calculated one from the Alexandria database"}, "ground_state": {"method": "r²SCAN", "program": "our DFT code", "energy_above_hull_meV_per_atom": 26, "magnetic_order": "none"}, "notes_on_the_results": {"notes": ["The highest energy at which Cs 5p holds most of the states is −5.88 eV, and the next band begins 1.90 eV above that. The highest energy at which Rb 4p holds most of the states is −8.38 eV, and the next band begins 1.20 eV above that."]}, "run_times": {"this_property": ["Our DFT code, r²SCAN single point with density of states (8 atoms, 96 k-points, 1,134-point k-mesh for the density of states): 23 s on 16 vCPUs (AMD EPYC)."]}}